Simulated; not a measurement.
{"formula": "BaMg6Si2", "space_group": "P4/mmm", "property": "orbital make-up of the electronic states", "method": {"name": "r²SCAN, with Löwdin's projections of the states", "program": "our DFT code", "known_error": "In our tests on 61 crystals, our DFT code and VASP agreed within 0.05 eV on a centre and 1 point on a share nine times in ten, but another choice of orbitals often changes a share by 10 to 60% of itself, and typically moves a centre by 0.1 eV, or by 0.3 for an early metal's d and 0.7 for a metal's p."}, "notes": ["Our DFT code projects the states on free atoms' orbitals, made orthogonal by Löwdin's method, and our own script averages over energy, so counts and shares are approximate.", "A shell's centre is the mean energy of the middle 80% of its filled states, over all its element's atoms, and its marks are the means around their 10% and 90% points. Its count includes its share of the bonds, so a formally empty shell has one too.", "Energies are from the Fermi level, and states are counted down to −17 eV. A shell may have gaps between its marks, so its centre is a mean and needn't be a level. Weight in a distant band can pull a mark far out, and the centre too.", "Densities of states are of both spins, and are converged to about 5%, except beside narrow peaks and in dips. Those at the Fermi level are averaged over about 0.1 eV, so beside a steep edge they take in its tail.", "The empty d shell of Ba is projected on for the shares, and not for the counts.", "The d shell of Ba is wide enough to take in part of the neighbours' states, so its weight at the Fermi level can be too high.", "These states are calculated without spin–orbit coupling, which would split Ba 5p."], "caution": "Some of these results are doubtful; see the notes after them.", "structure": {"cell": {"a": 4.565, "c": 10.118}, "sites": [["Ba", "1a", 0, 0, 0], ["Mg", "1b", 0, 0, 0.5], ["Mg", "1d", 0.5, 0.5, 0.5], ["Mg", "4i", 0, 0.5, 0.2802], ["Si", "2h", 0.5, 0.5, 0.1253]], "relaxed_in": "r²SCAN", "starting_structure": "a calculated one from the Alexandria database"}, "values": {"filled_shells": {"Ba 5p": {"electrons_per_atom": 6.0, "centre_eV": -13.64, "lower_mark_eV": -13.8, "upper_mark_eV": -12.9}, "Si 3p": {"electrons_per_atom": 4.0, "centre_eV": -2.41, "lower_mark_eV": -5.3, "upper_mark_eV": -0.8}}, "states_at_the_fermi_level_per_eV_per_atom": 0.29, "mean_states_per_eV_per_atom_in_ranges_from_the_fermi_level": {"−1.5 to 0 eV": 0.37, "−0.3 to 0 eV": 0.28, "0 to 0.3 eV": 0.32, "0 to 1.5 eV": 0.4}, "shares_at_the_fermi_level_percent": {"Ba 5d": 18, "Si 3p": 18, "the rest": 63}, "states_at_the_fermi_level_per_eV_per_atom_of_its_element": {"Ba 5d": 0.48, "Si 3p": 0.24}}, "ground_state": {"method": "r²SCAN", "program": "our DFT code", "energy_above_hull_meV_per_atom": 34, "magnetic_order": "none"}, "notes_on_the_results": {"notes": ["Within 1.5 eV of the Fermi level the density of states, per eV and atom and averaged over about 0.1 eV, is highest (0.54) at −1.10 eV. Within 1.5 eV of the Fermi level it is lowest (0.27) at −0.40 eV.", "The rest of the states lies in shells that aren't named, such as most elements' outer s, or in no orbital, as between the atoms. At the Fermi level it is so large that the named shells are a poor description. Most metals' empty p shells aren't projected on, so their neighbours' counts and shares take in part of that weight."]}, "run_times": {"this_property": ["Our DFT code, r²SCAN single point with density of states, 2 runs (9 atoms, 256 k-points, 1,575-point k-mesh for the density of states): 13 to 15 s each on 16 vCPUs (AMD EPYC).", "Of these, the runs added for the analysis of the shells (methods run: r²SCAN) used 3.5 vCPU-minutes.", "Of these, the runs added for the analysis of the Fermi level (methods run: r²SCAN) used 4.0 vCPU-minutes.", "A calculation may also rest on runs that weren't added for it."]}}